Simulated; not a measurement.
{"formula": "Li2Pt3B", "space_group": "P4_332", "property": "relaxed structure and ground state", "method": {"name": "rVV10", "program": "VASP 6.6.1", "in_general": "The crystal is relaxed with density functional theory in VASP, a plane-wave PAW code, using rVV10, a nonlocal van der Waals functional, with spin. DFT starts from a learned potential's guess (PET-MAD or PET-OMat) where that lies near the starting structure, and from the starting structure too where the guess goes far. A few collinear magnetic orders are tried wherever a moment survives, and the relaxation keeps the starting symmetry unless such an order lowers it. All this is at 0 K, for perfectly ordered crystals, without zero-point energy, spin–orbit coupling or a Hubbard U. VASP gives the energies, forces and stresses, and our own optimiser moves the atoms and the cell, with the stress corrected for the finite cutoff."}, "values": {"volume_Å3_per_atom": 13.65, "density_g_per_cm3": 12.37, "formation_energy_eV_per_atom": -0.549, "band_gap_eV": 0.0, "magnetic_order": "none"}, "structure": {"cell": {"a": 6.893}, "sites": [["Li", "8c", 0.4458, 0.4458, 0.4458], ["Pt", "12d", 0.125, 0.69, 0.56], ["B", "4a", 0.125, 0.125, 0.125]], "relaxed_in": "rVV10", "starting_structure": "a measured one from the Crystallography Open Database", "before_relaxation": {"space_group": "P4_332", "cell": {"a": 6.755}, "sites": [["Li", "8c", 0.457, 0.457, 0.457], ["Pt", "12d", 0.125, 0.6921, 0.5579], ["B", "4a", 0.125, 0.125, 0.125]]}}, "measured": ["Measured at an unlisted temperature: a = 6.755 Å (Eibenstein and Jung, Journal of Solid State Chemistry, 1997; COD 1511225). The relaxed volume is 6.2% larger. In the measured cell, the relaxed fractional coordinates put every atom within 0.14 Å of its measured place. One Pt atom's 2 nearest Li in the measured crystal lie at a mean of 2.63 Å, and in the relaxed one the same atoms lie at a mean of 2.80 Å. Either the calculation or the measurement may be at fault, since published coordinates are often much less sure than the cell."], "notes_on_the_results": {"notes": ["Relaxed Li₂Pt₃B: space group P4_332, 24 atoms in the primitive cell, 13.65 Å³ per atom, 12.37 g/cm³", "Neighbours: Li has 3 Li at 2.63 Å and 9 Pt (3 at 2.80, 3 at 2.86 and 3 at 2.89 Å). Pt has 2 B at 2.19 Å (149° apart), 6 Li (2 at 2.80, 2 at 2.86 and 2 at 2.89 Å) and 4 Pt at 2.81 Å. B has 6 Pt at 2.19 Å.", "Formation energy: −0.549 eV per atom, from bcc Li (space group Im-3m), fcc Pt (space group Fm-3m) and α-rhombohedral B (space group R-3m).", "Magnetism: no moments. No lower state came from starting with parallel spins.", "Band gap (rVV10): none, so it is a metal. The density of states at the Fermi level, averaged over about 0.1 eV, is 0.38 per eV per atom."]}, "run_times": {"this_calculation": ["VASP, rVV10 single point, 4 runs (24 atoms): from 43 s (3×3×3 k-mesh, spin-polarised, light settings) to 95 s (5×5×5 k-mesh, spin-polarised, light settings) on 32 vCPUs (AMD EPYC), summing to 4.5 min.", "The learned potential PET-OMat, finite-difference Hessian to precondition DFT's relaxation (24 atoms): 9 s on 4 vCPUs (AMD EPYC).", "VASP, rVV10 relaxation (24 atoms, 54 k-points, 4 steps): 2.8 min on 32 vCPUs (AMD EPYC).", "VASP, rVV10 single point with band energies (24 atoms, 128 k-points, bands at 36 k-points): 1.9 min on 32 vCPUs (AMD EPYC).", "Together these used 4.9 vCPU-hours."]}}